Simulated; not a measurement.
{"series": "COOH* → CO2* + H* on Ru(0001)", "what_changes": "the layer that covers the face", "about": "These values are gathered from the members' own records, and the series may have further members that aren't given here. A pair of members is compared in the methods that have both. The methods disagree on it if two put it in opposite orders, each by more than any stated margin, and it's otherwise too close to tell if one is within that margin. Signs are counted likewise. A percentage is null where the mean size is within the margin. Agreement between methods doesn't show that they're right.", "quantities": [{"quantity": "the top above the reactants, in eV", "methods_and_checks": ["Plane-wave PAW DFT. rev-vdW-DF2 made the structures and vibrations, from starts that learned potentials proposed, and r²SCAN+rVV10, optB88-vdW and RPBE are single points on those structures. optB88-vdW is close kin to rev-vdW-DF2, so their agreement shows little. RPBE has no dispersion, so it binds large fragments too weakly, to the slab and to each other. A star marks what is adsorbed. Energies are electronic, with no zero-point energy unless they say so. PET-MAD ran with D3 dispersion. A covered cell keeps its whole layer, and no barrier to getting through that is counted. Against 15 barriers of small molecules on Ru, Rh, Ir and NiAl, derived from measurements (three are those of functionals that match molecular beams, one of them RPBE), the mean absolute error was 0.41 eV (46% of the mean size) in rev-vdW-DF2, 0.50 (55%) in r²SCAN+rVV10, 0.35 (39%) in optB88-vdW and 0.16 (18%) in RPBE. On average rev-vdW-DF2 put the 7 from the gas 0.56 eV (77%) too low, the 5 splittings on the surface 0.29 eV (31%) too low and the 3 recombinations 0.28 eV (22%) too high. In rev-vdW-DF2, 29 differences between them of over 0.2 eV (0.87 on average) were 58% off, and 86% had the right sign. So rev-vdW-DF2 missed our pass mark (0.2 eV and 25%, with differences under 50% off and 85% right in sign). RPBE met it. Trends between faces are barely tested. No measured case had a halogen, a precursor or a large ligand, or was on Mo or a silicide. That check is of clean faces. Among spectators only two values were checked, water's binding among O on Ru and CO's barrier to burning among O on Rh (with 0.44 of a layer, against the measured 0.5), and the mean absolute error was 0.18 eV (20% of the mean size) in rev-vdW-DF2, 0.33 (37%) in r²SCAN+rVV10, 0.18 (21%) in optB88-vdW and 0.27 (30%) in RPBE. These are too few for a pass."], "members": [{"member": "none", "rev-vdW-DF2": 0.95, "r²SCAN+rVV10": 0.98, "optB88-vdW": 1.03, "RPBE": 1.15}, {"member": "O*, 12 in the cell, or 11.8 a nm²", "rev-vdW-DF2": 1.42, "r²SCAN+rVV10": 1.55, "optB88-vdW": 1.47, "RPBE": 1.5}], "agreement": {"margin": 0.05, "all methods but RPBE": {"on_each_member's_sign": {"agree": 2, "disagree": 0}, "on_each_pair's_order": {"agree": 1, "disagree": 0}}, "all methods": {"on_each_member's_sign": {"agree": 2, "disagree": 0}, "on_each_pair's_order": {"agree": 1, "disagree": 0}}, "r²SCAN+rVV10 against rev-vdW-DF2": {"on_each_member's_sign": {"agree": 2, "disagree": 0}, "on_each_pair's_order": {"agree": 1, "disagree": 0}, "mean_difference": 0.08, "mean_absolute_difference_as_percent_of_the_mean_size": 6.8, "mean_absolute_difference_in_changes_between_members_as_percent_of_their_mean_size": 21.3}, "optB88-vdW against rev-vdW-DF2": {"on_each_member's_sign": {"agree": 2, "disagree": 0}, "on_each_pair's_order": {"agree": 1, "disagree": 0}, "mean_difference": 0.065, "mean_absolute_difference_as_percent_of_the_mean_size": 5.5, "mean_absolute_difference_in_changes_between_members_as_percent_of_their_mean_size": 6.4}, "RPBE against rev-vdW-DF2": {"on_each_member's_sign": {"agree": 2, "disagree": 0}, "on_each_pair's_order": {"agree": 1, "disagree": 0}, "mean_difference": 0.14, "mean_absolute_difference_as_percent_of_the_mean_size": 11.8, "mean_absolute_difference_in_changes_between_members_as_percent_of_their_mean_size": 25.5}}}]}